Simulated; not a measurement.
{"formula": "LiPt(SO4)2", "space_group": "C2/m", "property": "relaxed structure and formation energy", "method": {"name": "r²SCAN", "program": "dft", "known_error": "On oxides and halides in our tests, it missed measured formation enthalpies by 0.07 eV per atom and volumes by 1% on average. Its competing phases and elements may have used any of our builds. Put on one zero, their energies agreed within 0.13 meV per atom in nine of ten, but about one magnetic run in fifty ended in another state."}, "notes": ["A learned potential took the relaxation's first steps, and DFT finished it. No distortion of lower symmetry was looked for, except any that an order of spins or orbitals brings, so the crystal may be unstable against one.", "The values with spin–orbit coupling rest on a further run, with no atom moved and the spins started along c. All the others leave it out.", "The hull is built from a list of measured and predicted phases of these elements, in the same method. Most of those were relaxed by a learned potential and then loosely by DFT, which in a few left the potential's cell as it was.", "In our tests the cohesive energies of 22 transition metals missed by 0.4 eV per atom on average, and a compound carries its elements' errors in proportion.", "A label such as O1 counts that element's sites, in the structure's order.", "Through its 6 O, Li shares edges with 2 Pt, and corners with 6 S. Through its 6 O, Pt shares edges with 2 Li, and corners with 6 S. Through its 4 O, S shares corners with 3 Li and 3 Pt.", "The formation energy is relative to bcc Li, fcc Pt, orthorhombic S₈ and O₂ molecules.", "Our list of phases has no other structure of this formula, so none was compared.", "Its gap is called direct or indirect in the zone of the magnetic cell, which is twice as large as the crystal's primitive cell and folds its bands.", "The magnetic orders were compared without spin–orbit coupling, which is strong on Pt, and can change which is lowest.", "r²SCAN can choose the wrong magnetic order, or give one to a crystal that really has none."], "caution": "Some of these results are doubtful; see the notes after them.", "values": {"formation_energy_eV_per_atom": -1.297, "energy_above_hull_meV_per_atom": 38, "cohesive_energy_eV_per_atom": 4.29, "band_gap_eV": 1.26, "gap_is_direct": false, "least_direct_gap_eV": 1.32, "density_g_per_cm3": 4.69, "volume_Å3_per_atom": 11.62, "magnetic_order": "antiferromagnetic", "kind_of_order_is_decided_in_this_method": true, "net_moment_μB_per_formula_unit": 0.0, "formation_energy_with_spin_orbit_eV_per_atom": -1.302, "band_gap_with_spin_orbit_eV": 1.21, "dimensions_of_bonding": 3, "is_polar": false, "nearest_neighbours_Å": {"S–O": 1.43, "Li–O": 1.99, "Pt–O": 2.05}, "neighbours": {"Li": "6 O (2 at 1.99 and 4 at 2.26 Å, the nearest two 180° apart) [LiO₆ octahedron, uneven bonds, angles 73 to 107°]", "Pt": "6 O (4 at 2.05 and 2 at 2.32 Å)", "S": "4 O (1 at 1.43, 1 at 1.46 and 2 at 1.53 Å)", "O1": "1 S at 1.43 Å and 1 Li at 1.99 Å", "O2": "1 S at 1.46 Å and 1 Pt at 2.32 Å (S–O–Pt 125°)", "O3": "1 S at 1.53 Å, 1 Pt at 2.05 Å and 1 Li at 2.26 Å"}, "shortest_distances_of_other_pairs_Å": {"Li–Pt": 3.29}, "lowest_mixture_of_other_formulas": [{"formula": "Li2S2O7", "space_group": "Pnma", "share_of_atoms": 0.458, "formation_energy_eV_per_atom": -1.769, "structure_is_from": "the Materials Project"}, {"formula": "PtSO4", "space_group": "P4_2/m", "share_of_atoms": 0.25, "formation_energy_eV_per_atom": -0.985, "structure_is_from": "OQMD"}, {"formula": "Pt(SO4)2", "space_group": "C2/m", "share_of_atoms": 0.229, "formation_energy_eV_per_atom": -1.04, "structure_is_from": "OQMD"}, {"formula": "PtO2", "space_group": "Pnnm", "share_of_atoms": 0.062, "formation_energy_eV_per_atom": -0.625, "structure_is_from": "the Materials Project"}], "energy_above_that_mixture_meV_per_atom": 38}, "structure": {"cell": {"a": 8.308, "b": 5.126, "c": 6.585, "beta": 95.78}, "sites": [["Li", "2a", 0, 0, 0], ["Pt", "2c", 0, 0, 0.5], ["S", "4i", 0.3467, 0, 0.2723], ["O", "4i", 0.2363, 0, 0.0903], ["O", "4i", 0.2752, 0, 0.4652], ["O", "8j", 0.0424, 0.2621, 0.734]], "relaxed_in": "r²SCAN", "before_relaxation": {"source": "a calculated one from the Alexandria database", "space_group": "C2/m", "cell": {"a": 8.435, "b": 5.175, "c": 6.813, "beta": 96.53}, "sites": [["Li", "2a", 0, 0, 0], ["Pt", "2c", 0, 0, 0.5], ["S", "4i", 0.344, 0, 0.2746], ["O", "4i", 0.2359, 0, 0.0944], ["O", "4i", 0.272, 0, 0.4603], ["O", "8j", 0.0455, 0.2621, 0.73]]}}, "notes_on_the_results": {"notes": ["Without a U, the gap in r²SCAN of a compound with moments on an open d shell can be several times too narrow."]}, "run_times": {"relaxation_and_ground_state": ["The learned potential PET-MAD, first guess at the structure, which DFT may not use (12 atoms): 17 s on 4 vCPUs (AMD EPYC).", "r²SCAN single point, 9 runs: from 9 s (12 atoms, 48 k-points, light settings) to 27 s (12 atoms, 75 k-points, spin-polarised) on 4 vCPUs (Intel Xeon), summing to 2.6 min.", "r²SCAN single point, 5 runs (spin-polarised): from 5 s (24 atoms, 24 k-points, light settings) to 20 s (24 atoms, 144 k-points) on 16 vCPUs (Intel Xeon), summing to 62 s.", "r²SCAN relaxation (12 atoms, 75 k-points, spin-polarised, 10 steps): 18 s on 16 vCPUs (Intel Xeon).", "r²SCAN single point with band energies, 4 runs (24 atoms, spin-polarised): from 13 s (24 k-points, bands at 12 k-points) to 52 s (144 k-points, bands at 85 k-points) on 16 vCPUs (Intel Xeon), summing to 1.9 min.", "r²SCAN+SOC single point with band energies (24 atoms, 24 k-points, bands at 12 k-points): 34 s on 16 vCPUs (Intel Xeon).", "Together these used 73 vCPU-minutes."]}}